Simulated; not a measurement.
{"formula": "BaDy2PdO5", "space_group": "P4/mbm", "property": "point defect", "of": {"defect": "interstitial H"}, "method": {"name": "r²SCAN supercell at one k-point, searched from several starting structures in PBEsol, corrected for its size, and set against HSE06's band edges", "program": "VASP 6.6.1, with our DFT code for the band edges and the permittivity, and pydefect 0.10.1 for the correction"}, "notes": ["Only its likeliest places were calculated, so a lower one may have been missed. Only the nearest neighbours are listed, so longer bonds may be left out.", "The remaining notes are on the crystal's structure and ground state.", "Dy is calculated as trivalent, with its 4f electrons held in the core, so their moment and levels are left out. Its PAW file is pslibrary's, regenerated with an added f projector that was set by agreement with VASP.", "The gap in r²SCAN is usually too narrow, but the 4f levels that are left out, above all Pr's and Tb's, can really lie inside a wide gap, and make the real one narrower still."], "caution": "Some of these results are doubtful; see the notes after them.", "values": {"stable_charges": null, "transition_levels": null, "formation_energy_with_fermi_level_at_valence_band_top_eV": null, "formation_energy_with_fermi_level_in_mid_gap_eV": null}, "structure": {"cell": {"a": 6.512, "c": 5.855}, "sites": [["Ba", "2a", 0, 0, 0], ["Dy", "4h", 0.1731, 0.6731, 0.5], ["Pd", "2d", 0, 0.5, 0], ["O", "2b", 0, 0, 0.5], ["O", "8k", 0.3591, 0.8591, 0.259]], "relaxed_in": "r²SCAN", "starting_structure": "a measured one from the Crystallography Open Database"}, "ground_state": {"method": "r²SCAN", "program": "our DFT code", "energy_above_hull_meV_per_atom": 0, "magnetic_order_without_4f_moments": "none"}, "notes_on_the_results": {"notes": ["Charges from +1 to −3 were calculated, in a supercell of 72 atoms whose images lie 10.9 Å apart. There, at one mean-value k-point, away from Γ, VASP relaxed 18 defect structures with PBEsol, and then, with r²SCAN, the best at each charge that the defect held. A relaxation stops, often at its first step in the second functional, once it is predicted to gain under 4 meV more in the first or 8 meV in the second, and that gain is counted. One that runs out of steps may have up to 50 meV left. The size correction (after Kumagai and Oba) uses a static permittivity of 23.", "The band edges are HSE06's, by our DFT code, 3.9 eV apart. Aligned by the mean electrostatic potential, HSE06's valence-band top lies 0.80 eV below r²SCAN's, and its conduction-band bottom 0.60 eV above r²SCAN's, whose gap is 2.49 eV with the supercell's settings. The 4f electrons of Dy are held in the core, so any band edge, level or trapping that they would bring is left out. Unless it is said below, a deep level stays put while those edges move, so its depth changes by that edge's shift.", "The defect's levels aren't settled, since at a charge of −1 and −3 a run didn't finish or didn't settle.", "The study goes on without counting those runs of the defect, so none of the numbers below is settled. That leaves no calculated state at a charge of −3, though one there may be stable. It may lie far lower, so any formation energy below may be far too high, and any charge beyond those that were calculated is a guess. As the Fermi level rises through the gap, the defect's charge goes from +1 to 0, then −2. (+1/0) lies 2.93 eV above the valence-band top and 0.96 eV below the conduction-band bottom. (0/−2) lies 3.38 eV above the valence-band top and 0.51 eV below the conduction-band bottom. It takes more than one electron at once, but there the charge −1 lies 0.09 eV higher, so near that a negative U isn't shown. A missing state could only deepen the donor level.", "At a charge of +1, it has 1 O at 0.98 Å. At a charge of 0, with one unpaired electron and 64% of the atoms' spin on one Pd, it has 1 O at 0.99 Å. At a charge of −2, with one unpaired electron and 62% of the atoms' spin on one Pd, it has 1 Pd at 1.87 Å, 1 Dy at 2.15 Å, 1 O at 2.23 Å and 2 Ba at 2.45 Å.", "Formation energy, not settled: 1.11 eV with the Fermi level in mid-gap (−0.83 eV at the valence-band top and 1.08 eV at the conduction-band bottom), under the conditions of growth that favour the defect most, with a chemical potential, counted from the element at 0 K, of −1.17 eV for H, in equilibrium with elemental Pd, solid Dy₂O₃ from the Materials Project and solid Ba(OH)₂ from the Materials Project. Steam and other gaseous compounds are counted only as solids at 0 K, so in a crystal that hydrogen reduces easily the true energy is higher. Where the energy is below zero, the defect would form until it had moved the Fermi level. From H₂ gas at 1000 K and 1 bar, whatever else that would form, H⁺ costs −1.29 eV with the Fermi level at the valence-band top.", "At a charge of 0 the defect can capture a hole from the valence-band top, which frees 2.93 eV. Its luminescence isn't settled, since its levels aren't, so these numbers are only for information. The atoms then move, by 2.0 amu^½ Å in mass-weighted distance, and give 0.99 eV to phonons, so the emission peaks at 1.94 eV. Of that relaxation, 0.22 eV is the correction for the cell's size, mostly for the ions' polarisation beyond it. The motion and its forces are only those within the cell. By the forces that set off that motion, the phonons' mean energy is 74 meV, and so the Huang–Rhys factor is 13. That makes the band 0.64 eV wide at half its height in the cold, and 0.68 eV at 300 K. The two states' parabolas cross 0.94 eV up, which is the classical barrier to capture without light. Any error in HSE06's gap passes into these energies.", "At a charge of −1 and −3 at least one starting structure didn't settle, or rearranged the whole cell, and is left out."], "on_the_method": {"known_error": "This sort of defect wasn't checked systematically, but donors' levels deeper than 0.1 eV were 0.4 eV from measured ones on average, and anion vacancies' 0.6 eV; formation energies were 0.5 eV off for Schottky and Frenkel pairs, nearly all in halides, and a like calculation of neutral oxygen vacancies was 0.8 eV off."}}, "run_times": {"this_property": ["Our DFT code, r²SCAN single point (18 atoms, 36 k-points): 13 s on 4 vCPUs (Intel Xeon).", "Our DFT code, HSE06 single point with band energies (18 atoms, 36 k-points, bands at 6 k-points): 2.6 min on 16 vCPUs (Intel Xeon).", "Our DFT code, r²SCAN single point with band energies (18 atoms, 5×5×5 k-mesh, bands at 4 k-points): 21 s on 4 vCPUs (Intel Xeon).", "Our DFT code, r²SCAN DFPT Γ-point phonons, permittivity and Born charges with their ground state (18 atoms, 54 k-points, 96-point k-mesh for the field's response in a reduced basis): 4.4 min on 16 vCPUs (AMD EPYC).", "pydefect, finite-size charge corrections, 16 runs: 2 to 3 s each on 4 vCPUs, summing to 34 s.", "Its runs, timed or not, include those on the perfect crystal, and any on an element, but not those behind its hull of competing phases."]}}